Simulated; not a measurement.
{"formula": "In2O3", "space_group": "Pbcn", "property": "point defect", "of": {"defect": "O vacancy", "site": ["O", "4c", 0, 0.9573, 0.25]}, "method": {"name": "DD-RSH-CAM supercell at one k-point, with the atoms held where r²SCAN left them after a search in PBEsol, and corrected for its size", "program": "VASP 6.6.1, with our DFT code for the band gap and the permittivities, and pydefect 0.10.1 for the correction", "known_error": "Seven anion vacancies' levels were 0.2 eV from measured ones on average."}, "notes": ["The remaining notes are on the crystal's structure and ground state.", "The gap of an oxide of Zn, Cd, In or tetravalent Sn in r²SCAN is often half the real one."], "caution": "Some of these results are doubtful; see the notes after them.", "structure": {"cell": {"a": 7.974, "b": 5.516, "c": 5.611}, "sites": [["In", "8d", 0.1146, 0.2475, 0.0288], ["O", "4c", 0, 0.9573, 0.25], ["O", "8d", 0.1508, 0.3903, 0.3955]], "relaxed_in": "r²SCAN", "starting_structure": "a calculated one from the Materials Project"}, "values": {"host_band_gap_eV": 3.36, "stable_charges": [2, 1, 0], "further_charges_may_be_stable": true, "transition_levels": [{"charges": "+2/+1", "above_valence_band_eV": 3.31, "below_conduction_band_eV": 0.06, "kind": "shallow donor"}, {"charges": "+1/0", "above_valence_band_eV": 3.35, "below_conduction_band_eV": 0.01, "kind": "shallow donor"}]}, "ground_state": {"method": "r²SCAN", "program": "our DFT code", "energy_above_hull_meV_per_atom": 39, "magnetic_order": "none"}, "notes_on_the_results": {"notes": ["Charges from +2 to 0 were calculated, in a supercell of 80 atoms whose images lie 11.0 Å apart. There, at one mean-value k-point, away from Γ, VASP relaxed six defect structures with PBEsol, and then, with r²SCAN, the best at each charge that the defect held. A relaxation stops, often at its first step in the second functional, once it is predicted to gain under 4 meV more in the first or 8 meV in the second, and that gain is counted. One that runs out of steps may have up to 50 meV left. The size correction (after Kumagai and Oba) uses a static permittivity of 12.1 to 15.0 by axis. Of two sites it is on the one that is lowest at a charge of +2, by 0.52 eV in PBEsol. Its other charges were started only there, and on another site its levels may differ.", "VASP then ran DD-RSH-CAM on three of the defect's structures and on the perfect cell, with the atoms held. Those are the states that were stable in r²SCAN or might become so, and the hybrid hasn't tested any other charge. The valence-band top is the perfect cell's highest level, moved by r²SCAN's step from its k-point to the true top, and the gap of 3.4 eV is DD-RSH-CAM's by our DFT code. DD-RSH-CAM's share of exact exchange falls from 100% at short range to 21% at long range, which is the inverse of the crystal's electronic permittivity, and is half way between at 0.3 Å.", "As the Fermi level rises through the gap, the defect's charge goes from +2 to +1, then 0. (+2/+1) is shallow: no deeper state of its electron was found, and a hydrogen-like model with a calculated band mass of 0.18 free-electron masses binds it by roughly 0.055 eV. (+1/0) is shallow: no deeper state of its electron was found, and a hydrogen-like model with a calculated band mass of 0.18 free-electron masses binds it by roughly 0.014 eV. No negative state was found to be stable in the gap.", "Counting from the valence-band top, the study from r²SCAN's energies, in HSE06's gap of 2.5 eV, has (+2/+1) shallow, about 0.055 eV from the conduction-band bottom by a hydrogen-like model; (+1/0) shallow, about 0.014 eV from the conduction-band bottom by a hydrogen-like model.", "At a charge of +2, its 4 nearest In (at first 2.14 to 2.22 Å away) move about 0.2 Å outwards.", "No run was made at a negative charge, since the search stops where PBEsol shows no level of the defect's own for more electrons, so such a state isn't ruled out.", "A shallow level's depth isn't the hybrid's own, since the model takes its mass and permittivity from the study in r²SCAN. In our tests on nine oxides of Zn, Cd or main-group metals, DD-RSH-CAM's gap was always wider than the measured one, by 0.7 eV on average. So this gap may be too wide, and levels may lie nearer one edge or both than is given.", "The remaining notes are on the crystal's structure and ground state.", "The crystal lies 39 meV per atom above another structure of this formula, a measured one (COD 2310009) in space group Ia-3."]}, "run_times": {"this_property": ["Our DFT code, r²SCAN DFPT permittivity and Born charges with their ground state (20 atoms, 72 k-points, further k-points of its own for the field's response): 38 s on 16 vCPUs (AMD EPYC).", "Our DFT code, RPA@r²SCAN dielectric matrix at one q-point with its ground state (20 atoms, 2 k-points, 1,030 empty bands, 150 eV screening cutoff): 21 s on 16 vCPUs (AMD EPYC).", "Our DFT code, DD-RSH-CAM single point (20 atoms, 32 k-points): 57 s on 16 vCPUs (AMD EPYC).", "Our DFT code, DD-RSH-CAM's screened stand-in single point with band energies (20 atoms, 32 k-points, bands at 2 k-points): 89 s on 16 vCPUs (AMD EPYC).", "Our DFT code, r²SCAN single point (20 atoms, 36 k-points): 10 s on 4 vCPUs (AMD EPYC).", "Our DFT code, HSE06 single point with band energies (20 atoms, 32 k-points, bands at 2 k-points): 2.6 min on 16 vCPUs (Intel Xeon).", "Our DFT code, r²SCAN single point with band energies (20 atoms, 90 k-points, bands at 4 k-points): 10 s on 4 vCPUs (AMD EPYC).", "Our DFT code, r²SCAN DFPT Γ-point phonons, permittivity and Born charges with their ground state (20 atoms, 72 k-points, further k-points of its own for the field's response): 2.3 min on 16 vCPUs (AMD EPYC).", "pydefect, finite-size charge corrections, 8 runs: 2 to 3 s each on 4 vCPUs, summing to 17 s.", "Its runs, timed or not, include those on the perfect crystal, and the semilocal search for the defect's structures."]}}